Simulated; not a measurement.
{"formula": "Y3TeO7", "space_group": "Cmcm", "property": "optical response and colour of a metal", "method": {"name": "r²SCAN", "program": "dft", "known_error": "In our tests on 21 metals, its reflectance near 633 nm missed the measured one by 4 percentage points in the median, but by 19 to 28 in copper, TiN and AuAl₂, and in an earlier test by 38 in VN."}, "notes": ["The spectrum is that of independent particles, without local fields or spin–orbit coupling. The free electrons' damping isn't calculated, but taken as 0.1 eV. The transitions between bands are smeared by 0.1 eV, and their lifetimes, which would smooth peaks and dips, are left out.", "A reflectance is a flat surface's at normal incidence, and the colour is that of its mirror reflection in daylight. They and ε are means over polarisations. The film is free-standing and has that mean ε, and the sunlight is AM1.5G. The sphere is far smaller than the wavelength, and a value for a range is a mean over photon energy.", "The lowest plasmon is taken as the first energy at which ε₁ rises through zero with an ε₂ under 2, or under 5 if that zero is sharp. The strongest peak of energy loss can lie far higher."], "caution": "The crystal's structure or ground state is in some doubt; see the notes after the results.", "structure": {"cell": {"a": 7.472, "b": 10.55, "c": 7.584}, "sites": [["Y", "4a", 0, 0, 0], ["Y", "8g", 0.235, 0.2643, 0.25], ["Te", "4b", 0, 0.5, 0], ["O", "4c", 0, 0.1386, 0.25], ["O", "4c", 0, 0.4322, 0.25], ["O", "4c", 0, 0.8696, 0.25], ["O", "16h", 0.2038, 0.3743, 0.5285]], "relaxed_in": "r²SCAN", "starting_structure": "a calculated one from the Alexandria database"}, "values": {"unscreened_plasma_energy_of_free_electrons_eV": 1.38, "least_unscreened_plasma_energy_over_polarisations_eV": 0.54, "polarisation_of_plasmon_and_onset": "along c", "lowest_plasmon_eV": 1.05, "interband_onset_eV": 2.93, "width_of_clear_window_above_plasmon_eV": 1.87, "reflectance_percent": {"450 nm": 16, "550 nm": 14, "633 nm": 13, "650 nm": 12}, "permittivity_at_633_nm": {"ε1": 4.5, "ε2": 0.03}, "interband_ε2": {"0.5 eV": 0.03, "0.75 eV": 0.02, "1 eV": 0.01, "1.25 eV": 0.0, "1.5 eV": 0.0, "2 eV": 0.0, "3 eV": 0.68, "5 eV": 1.0}, "colour_CIELAB": {"L*": 44, "a*": -1, "b*": -5, "C*": 5}, "sunlight_absorbed_by_an_opaque_piece_percent": 84, "daylight_through_a_10_nm_film_percent": 95, "width_of_hyperbolic_range_eV": 0.7, "absorption_of_a_small_sphere_in_water_um2_per_um3": {"400 to 700 nm": 1.1, "700 to 1350 nm": 0.73}, "mean_interband_ε2_from_800_to_2500_nm": 0.01}, "ground_state": {"method": "r²SCAN", "program": "dft", "energy_above_hull_meV_per_atom": 125, "magnetic_order": "none"}, "notes_on_the_results": {"notes": ["The free electrons' plasma energy is 1.38 eV (0.5 along a, 0.7 along b and 2.2 along c). The plasmon is given for light polarised along c, where the crystal conducts best. With the transitions between bands, the lowest plasmon lies at 1.05 eV, where that polarisation's ε₁ rises through zero and ε₂, with the free electrons' part, is 0.42. By axis, the lowest plasmons are: none under 8 eV (a zero at 0.23 eV is too damped) along a, 0.32 eV along b and 1.05 eV along c.", "Up to 8 eV, the mean ε₂ of the transitions between bands has a local peak of 2.2 at 4.4 eV. For light polarised along c, the ε₂ of the transitions between bands first reaches 1 at 2.93 eV. It stays under 1 from the plasmon up to 2.93 eV, which is a clear window of 1.87 eV.", "At 633 nm, depending on the polarisation, it reflects 15% along a, 14% along b and 9% along c, a contrast of 7 points by the unrounded values.", "Between 0.5 and 5 eV, a small sphere of it in water absorbs with its most prominent peak at 0.79 eV, where its cross-section for each volume is 28 μm² per μm³ and ε is −3.4 + 0.98i for the polarisation that absorbs most. The sphere's plasmon needs ε₁ near −3.5 and a small ε₂.", "From 0.3 eV, the lowest energy that is looked at, to 1.00 eV the crystal is hyperbolic: ε₁ is negative for one polarisation and positive for another, and in both larger in size than ε₂. The loss matters least at 0.61 eV, where ε is 4.0 + 0.13i along a, 3.2 + 0.31i along b and −8.5 + 2.1i along c. Its upper end is set by the negative ε₁, and just beyond it ε is −0.40 + 0.47i along c.", "The remaining notes are on the crystal's structure and ground state.", "The crystal's relaxation began in space group C222_1 with 22 atoms in the primitive cell, and ended within 0.03 Å of the higher symmetry of space group Cmcm.", "The ground state's Fermi level lies about 0.8 eV above a gap of about 1.7 eV, with 2 electrons between them for every 22 atoms, and about 0.8 eV below a gap of about 1.3 eV, with 2 holes between them for every 22 atoms.", "By the formula's charges, its Te has a partly filled s shell, so in the real crystal those ions may split into two valences and open a gap. In our tests BaBiO₃, SrBiO₃ and BiO₂ were metals with one Bi site, but had gaps in lower forms with two."]}, "run_times": {"this_property": ["r²SCAN single point with independent-particle optics (22 atoms, 192 k-points, 96-point k-mesh for the optics, 215 bands, k·p interpolation between the k-points): 59 s on 16 vCPUs (AMD EPYC)."]}}